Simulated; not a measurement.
{"formula": "LaMg3P3", "space_group": "P6_3/mmc", "property": "elastic stiffness", "method": {"name": "r²SCAN, from the stresses under strains of about 1% with the atoms relaxed, at 0 K", "program": "dft", "known_error": "In our tests of r²SCAN on semiconductors and insulators without moments, the bulk modulus was typically 6% from the measured one (167 crystals), and the shear modulus 4%, mostly too high (57)."}, "notes": ["The constants are the independent ones, in Voigt's notation, with x along a and y in the plane of a and b.", "The first three moduli are a polycrystal's, as Hill's means of Reuss's and Voigt's bounds, and they give the sound speeds and the Debye temperature. The hydrostatic bulk modulus is a single crystal's, in the limit of zero pressure. The minimum conductivity is Cahill's estimate of what vibrations alone would carry in the same solid fully disordered, at high temperature, and isn't the crystal's.", "An elastically stable crystal can still have unstable vibrations.", "The remaining notes are on the crystal's structure and ground state.", "The gap in r²SCAN is typically 20 to 30% too narrow, by our tests."], "values": {"bulk_modulus_GPa": 64.5, "shear_modulus_GPa": 39.7, "young_modulus_GPa": 98.7, "poisson_ratio": 0.24, "elastically_stable": true, "elastic_constants_GPa": {"C11": 127, "C12": 46.0, "C13": 31.4, "C33": 113, "C44": 36.6}, "density_g_per_cm3": 3.07, "hydrostatic_bulk_modulus_GPa": 64.2, "bulk_modulus_bounds_GPa": [64.2, 64.8], "shear_modulus_bounds_GPa": [39.5, 39.8], "universal_anisotropy_index": 0.06, "bulk_over_shear_modulus": 1.63, "young_moduli_along_x_y_z_GPa": [106, 106, 101], "linear_compressibilities_along_x_y_z_per_TPa": [4.65, 4.65, 6.28], "longitudinal_sound_speed_km_per_s": 6.19, "transverse_sound_speed_km_per_s": 3.6, "mean_sound_speed_km_per_s": 3.99, "debye_temperature_K": 414, "minimum_lattice_thermal_conductivity_W_per_m_K": 0.91}, "structure": {"cell": {"a": 4.254, "c": 21.065}, "sites": [["La", "2a", 0, 0, 0], ["Mg", "2c", "1/3", "2/3", 0.25], ["Mg", "4f", "1/3", "2/3", 0.6322], ["P", "2d", "1/3", "2/3", 0.75], ["P", "4f", "1/3", "2/3", 0.0834]], "relaxed_in": "r²SCAN", "starting_structure": "a calculated one, made by putting other elements into a structure from the Materials Project or the Crystallography Open Database and relaxing it with the learned potential PET-OMat"}, "ground_state": {"method": "r²SCAN", "program": "dft", "energy_above_hull_meV_per_atom": 19, "magnetic_order": "none"}, "run_times": {"this_property": ["r²SCAN relaxation in a fixed cell for the elastic constants, 5 runs (14 atoms, 98 k-points): from 10 s (3 steps) to 16 s (4 steps) on 16 vCPUs (AMD EPYC), summing to 63 s."]}}